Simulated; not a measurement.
{"formula": "SrTa4O11", "space_group": "P6_322", "property": "pair of antisites", "of": {"defect": "Sr and Ta on each other's sites", "charge": 0}, "method": {"name": "r²SCAN supercell, relaxed in a fixed cell", "program": "dft", "known_error": "It wasn't checked against measurement; in seven tests a larger cell changed it by up to 0.34 eV, and may change it by more where the two atoms aren't neighbours or leave their sites."}, "notes": ["Two nearby atoms of unlike elements, from among Sr and Ta, were exchanged in a supercell of 96 atoms that repeats every 10.8 Å, and all atoms were relaxed in the fixed cell.", "Only the neutral defect was calculated, though in a crystal with a gap a charged one may cost less.", "An element's sites are numbered in the order in which the structure lists them.", "The values leave out spin–orbit coupling.", "The remaining notes are on the crystal's structure and ground state.", "In a wide-gap oxide of Ti, V, Nb, Ta, Mo or W, the gap in r²SCAN is typically 0 to 15% below the measured edge of absorption, by our tests.", "With spin–orbit coupling a gap in r²SCAN is usually too narrow, so it needn't be nearer the real one than the gap without."], "structure": {"cell": {"a": 6.263, "c": 12.356}, "sites": [["Sr", "2c", "1/3", "2/3", 0.25], ["Ta", "2d", "1/3", "2/3", 0.75], ["Ta", "6g", 0.6433, 0, 0], ["O", "4f", "1/3", "2/3", 0.0342], ["O", "6g", 0.2448, 0, 0], ["O", "12i", 0.0624, 0.4343, 0.6542]], "relaxed_in": "r²SCAN", "starting_structure": "a measured one from the Crystallography Open Database"}, "values": {"energy_to_exchange_two_nearby_atoms_eV": 4.56}, "ground_state": {"method": "r²SCAN", "program": "dft", "energy_above_hull_meV_per_atom": 0, "magnetic_order": "none"}, "notes_on_the_results": {"notes": ["The cheapest pair is Sr–Ta1 (3.62 Å), whose exchange takes 4.56 eV.", "The mean distance to the atoms that were nearest to each site goes from 2.56 to 2.29 Å with Ta on Sr's site and from 1.98 to 2.41 Å with Sr on Ta1's site. The distances that shorten by 0.4 Å or more, to under 3.6 Å, are 2 O–Ta from 2.52 to 1.92 Å, 2 O–Ta from 2.52 to 2.06 Å, 4 O–O from 3.86 to 2.87 Å, 4 O–O from 3.89 to 3.07 Å and 1 O–O from 3.91 to 3.32 Å. Besides, 2 O move by 0.8 Å.", "The crystal's gap in r²SCAN is 4.05 eV, and the swap leaves no level deep in it, and no free electrons or holes. Its empty levels lie down to about 0.2 eV under the conduction band, and its filled levels lie up to about 0.1 eV above the valence band.", "A learned potential (PET-OMat) gave DFT its first guesses, and found no other low minimum by pushing the atoms around this pair, leaving aside any in which it goes back. Also relaxed: Sr–Ta2 (3.69 Å), 0.63 eV higher."]}, "run_times": {"this_property": ["The learned potential PET-OMat, relaxations of a supercell with an antisite pair (96 atoms, 2 defect positions): 93 s on 16 vCPUs (AMD EPYC).", "r²SCAN relaxation in a fixed cell, 3 runs (96 atoms, 2×2×2 k-mesh): from 3.6 min (10 steps) to 12 min (9 steps) on 16 vCPUs, summing to 21 min.", "r²SCAN single point, 5 runs (96 atoms): from 1.9 min (3×3×3 k-mesh) to 4.8 min (2×2×2 k-mesh, spin-polarised) on 16 vCPUs, summing to 14 min.", "r²SCAN single point, 2 runs (32 atoms): 13 s (24 k-points) and 20 s (81 k-points) on 4 vCPUs (AMD EPYC).", "Together these used 9.9 vCPU-hours.", "Its runs, timed or not, include those on the perfect crystal."]}}